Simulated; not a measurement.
{"formula": "Ca3VN3", "space_group": "Cmcm", "property": "Seebeck coefficient against doping and temperature", "of": {"carriers": "electrons"}, "method": {"name": "Boltzmann equation at a constant relaxation time, on r²SCAN's bands with spin–orbit coupling", "program": "The DFT code and BoltzTraP2 26.3.1"}, "notes": ["BoltzTraP2 interpolated the bands from 320 k-points that symmetry leaves distinct, and misses further points near the edges by about 2 meV.", "Each mass is that of one parabolic band with as many electrons and the same conductivity or Seebeck coefficient. Those are of the electrons alone, and count the undoped crystal's own among them.", "The values without an axis are for grains of all orientations side by side.", "While one sign of carrier conducts, the coefficient depends on how the relaxation time changes with energy, and not on its length. The second set of values has scattering in proportion to the density of states, which in doped crystals missed measurements by more, nearly always falling short, and sometimes had the wrong sign.", "Doping only moves the Fermi level in the static crystal's bands, which is crude at 10²¹ per cm³. Phonon drag and polarons are left out, and whether the crystal can be so doped or so heated isn't calculated."], "caution": "Some of these results are doubtful; see the notes after them.", "structure": {"cell": {"a": 8.49, "b": 10.329, "c": 5.053}, "sites": [["Ca", "4c", 0, 0.1083, 0.25], ["Ca", "8g", 0.2138, 0.3848, 0.25], ["V", "4c", 0, 0.6973, 0.25], ["N", "4c", 0, 0.8728, 0.25], ["N", "8g", 0.1928, 0.6241, 0.25]], "relaxed_in": "r²SCAN", "starting_structure": "a measured one from the Crystallography Open Database"}, "values": {"net_doping_per_cm3": [1e+18, 1e+19, 1e+20, 1e+21], "seebeck_coefficient_microvolt_per_K": {"300 K": [-559, -362, -178, -76], "600 K": [-674, -477, -286, -140], "900 K": [-266, -532, -354, -178]}, "seebeck_coefficient_with_scattering_by_density_of_states_microvolt_per_K": {"300 K": [-498, -302, -126, 4], "600 K": [-592, -394, -201, -41], "900 K": [-408, -449, -261, -87]}, "seebeck_coefficient_by_axis_microvolt_per_K": {"a": {"300 K": [-556, -359, -174, -58], "600 K": [-655, -457, -264, -108], "900 K": [-672, -520, -325, -148]}, "b": {"300 K": [-556, -359, -173, -34], "600 K": [-642, -444, -250, -80], "900 K": [-652, -500, -305, -125]}, "c": {"300 K": [-563, -366, -183, -101], "600 K": [-699, -503, -313, -169], "900 K": [-96, -546, -380, -200]}}, "conductivity_over_relaxation_time_1e18_per_ohm_m_s": {"300 K": [0.026, 0.25, 2.5, 19], "600 K": [0.021, 0.21, 2.1, 17], "900 K": [0.04, 0.18, 1.7, 15]}, "conductivity_over_relaxation_time_by_axis_1e18_per_ohm_m_s": {"a": {"300 K": [0.021, 0.21, 2.0, 13], "600 K": [0.016, 0.16, 1.5, 11], "900 K": [0.019, 0.12, 1.1, 8.7]}, "b": {"300 K": [0.021, 0.21, 2.0, 12], "600 K": [0.015, 0.15, 1.5, 9.3], "900 K": [0.017, 0.1, 0.98, 7.0]}, "c": {"300 K": [0.035, 0.35, 3.4, 31], "600 K": [0.033, 0.33, 3.2, 31], "900 K": [0.085, 0.31, 3.0, 29]}}, "undoped_seebeck_coefficient_microvolt_per_K": {"600 K": -23, "900 K": 19}, "undoped_seebeck_coefficient_with_scattering_by_density_of_states_microvolt_per_K": {"600 K": -578, "900 K": -233}, "undoped_seebeck_coefficient_by_axis_microvolt_per_K": {"a": {"600 K": -985, "900 K": -708}, "b": {"600 K": -970, "900 K": -686}, "c": {"600 K": 319, "900 K": 212}}, "undoped_conductivity_over_relaxation_time_1e18_per_ohm_m_s": {"600 K": 0.00078, "900 K": 0.036}, "undoped_conductivity_over_relaxation_time_by_axis_1e18_per_ohm_m_s": {"a": {"600 K": 0.00031, "900 K": 0.012}, "b": {"600 K": 0.0003, "900 K": 0.011}, "c": {"600 K": 0.0017, "900 K": 0.086}}, "undoped_carriers_of_each_sign_per_cm3": {"600 K": 1.9e+16, "900 K": 1.1e+18}, "fermi_level_above_the_conduction_band_bottom_eV": {"300 K": [-0.1, -0.04, 0.03, 0.18], "600 K": [-0.27, -0.15, -0.02, 0.14], "900 K": [-0.43, -0.29, -0.11, 0.1]}, "conductivity_mass_in_electron_masses": {"300 K": [1.1, 1.1, 1.1, 1.5], "600 K": [1.3, 1.3, 1.4, 1.6], "900 K": [1.6, 1.6, 1.7, 1.9]}, "seebeck_mass_in_electron_masses": {"300 K": [1.7, 1.7, 1.7, 2.6], "600 K": [2.0, 2.0, 2.1, 2.8], "900 K": [2.4, 2.4, 2.4, 2.6]}, "highest_power_factor_over_relaxation_time_1e10_W_per_m_K2_s": {"300 K": 11, "600 K": 34, "900 K": 47}, "doping_at_that_power_factor_per_cm3": {"300 K": 1e+21, "600 K": 1e+21, "900 K": 1e+21}, "seebeck_coefficient_at_that_power_factor_microvolt_per_K": {"300 K": -76, "600 K": -140, "900 K": -178}, "with_a_coefficient_of_at_least_100_microvolt_per_K": {"highest_power_factor_over_relaxation_time_1e10_W_per_m_K2_s": {"300 K": 8.2}, "doping_at_that_power_factor_per_cm3": {"300 K": 2e+20}, "seebeck_coefficient_at_that_power_factor_microvolt_per_K": {"300 K": -136}}, "gap_of_these_bands_eV": 1.06}, "ground_state": {"method": "r²SCAN", "program": "dft", "energy_above_hull_meV_per_atom": 0, "magnetic_order": "none"}, "notes_on_the_results": {"notes": ["The undoped crystal's own electrons and holes change the coefficient by 10 μV/K or more up to 10¹⁹ per cm³ at 900 K, and the second set's often at heavier doping and lower temperature too. Those values hang on the gap, and on giving electrons and holes the same relaxation time. r²SCAN usually makes a gap too narrow. HSE06 gives these bands a gap of 1.89 eV.", "The bands have a gap of 1.06 eV, against a gap of 1.06 eV without spin–orbit coupling.", "Within 0.3 eV of their bottom, the conduction bands have minima at a point near k = (0.3, 0, 0) (2 valleys), at Γ (one valley, 0.15 eV higher) and at the zone-boundary point k = (0, 0, 0.5) (one valley, shared by 2 bands, 0.20 eV higher). Here k is in the reciprocal axes of the conventional cell. Valleys with a barrier of under 15 meV between them count as one.", "The undoped values hang on the gap, and the coefficient above all on the assumption that electrons and holes have the same relaxation time. At 900 K the two sets disagree even in its sign, so the bands alone don't settle it. At 600 K they hold only for a perfect crystal, since a real one's defects can outnumber so few carriers. At 600 K the coefficient can be tens of μV/K off, since the sums count no state over 18 kT from the Fermi level. At 300 K the gap is too wide for the sums to give them.", "The highest power factor is sought among the dopings of 10¹⁷ to 10²¹ per cm³ that give the coefficient the carriers' own sign, and leave the Fermi level within 0.5 eV of the gap. At 300, 600 and 900 K it is still rising at one of those limits. At 300 K its coefficient is under 100 μV/K in size, so the carriers' own conduction of heat would leave a poor thermoelectric.", "The remaining notes are on the crystal's structure and ground state.", "At its size, the gap in r²SCAN is typically 20 to 40% too narrow, by our tests, and can be under half the real one."], "on_the_method": {"known_error": "In our only tests with gaps over 1 eV in r²SCAN, on three oxides and TiCoSb, whose gaps reach 2.2 eV, it fell short of all 14 measured coefficients, typically by a third."}}, "run_times": {"this_property": ["r²SCAN+SOC single point with band energies, 3 runs (14 atoms, 48 k-points): from 19 s (bands at 42 k-points) to 50 s (bands at 184 k-points) on 16 vCPUs (AMD EPYC), summing to 1.9 min.", "BoltzTraP2, band interpolation and Boltzmann transport (14 atoms, 9 bands, 320 irreducible k-points): 6 s on 4 vCPUs (AMD EPYC).", "BoltzTraP2, band interpolation and search for valleys (14 atoms, 9 bands, 320 irreducible k-points): 4 s on 4 vCPUs (AMD EPYC).", "Together these used 31 vCPU-minutes."]}}